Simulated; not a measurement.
{"formula": "Zn2PN3", "space_group": "Cmc2_1", "property": "electric field gradients and quadrupole couplings", "method": {"name": "r²SCAN", "program": "dft", "known_error": "In our tests on 74 crystals, 83 quadrupole couplings of various elements lay typically 10% from the measured ones, and within 25% four times in five, though small ones can be far off."}, "notes": ["The gradients are for atoms at rest. Vzz is the tensor's principal value of largest size. A coupling is the size of eQVzz/h, for the isotope's tabulated quadrupole moment Q (Stone, IAEA, INDC(NDS)-0833, 2021). A site's number counts its element's sites in the structure's order.", "The remaining notes are on the crystal's structure and ground state.", "The gap in r²SCAN is typically 20 to 30% too narrow, by our tests."], "caution": "Some of these results are doubtful; see the notes after them.", "structure": {"cell": {"a": 9.329, "b": 5.448, "c": 4.931}, "sites": [["Zn", "8b", 0.1649, 0.1593, 0], ["P", "4a", 0, 0.3401, 0.4871], ["N", "4a", 0, 0.3811, 0.8335], ["N", "8b", 0.1445, 0.1958, 0.4043]], "relaxed_in": "r²SCAN", "starting_structure": "a calculated one from the Materials Project"}, "values": {"sites": {"Zn": {"Vzz_1e21_V_per_m2": 4.75, "asymmetry": 0.37, "isotope": "67Zn", "quadrupole_coupling_size_MHz": 14.0, "highest_NQR_line_MHz": 4.09}, "P": {"Vzz_1e21_V_per_m2": -4.79, "asymmetry": 0.66}, "N1": {"Vzz_1e21_V_per_m2": -5.04, "asymmetry": 1.0, "isotope": "14N", "quadrupole_coupling_size_MHz": 2.49, "highest_NQR_line_MHz": 2.49}, "N2": {"Vzz_1e21_V_per_m2": 3.23, "asymmetry": 0.12, "Vzz_axis": "towards a neighbouring P", "isotope": "14N", "quadrupole_coupling_size_MHz": 1.6, "highest_NQR_line_MHz": 1.24}}}, "ground_state": {"method": "r²SCAN", "program": "dft", "energy_above_hull_meV_per_atom": 0, "magnetic_order": "none"}, "notes_on_the_results": {"notes": ["By Löwdin's projections, N1's p orbital along the axis of Vzz holds 1.72 electrons, and the two across it 1.45 each on average; N2's p orbital along the axis of Vzz holds 1.43 electrons, and the two across it 1.67 each on average. These counts move charge from anions to cations, so they compare only between sites with like neighbours, and to about 0.03 electron. They can explain a change of tens of percent in a gradient, but no smaller one.", "Where the asymmetry is near 1, Vzz's sign and axis say little."]}, "run_times": {"this_property": ["r²SCAN single point with electric field gradients (12 atoms, 300 k-points): 20 s on 4 vCPUs (Intel Xeon).", "r²SCAN single point (12 atoms, 300 k-points): 13 s on 4 vCPUs (AMD EPYC).", "Together these used 2.2 vCPU-minutes."]}}